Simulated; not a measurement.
{"material": "amorphous Hf₂Si₂O₅N₂", "defect": "La in place of Hf", "method": "These results are calculated by density functional theory, in the hybrid HSE06 unless a key names another functional. The film is modelled by 6 periodic cells, with no surface, which were chosen from 12 for a low energy, a wide gap and few dangling bonds. First the learned potential PET-MAD-S 1.6 quenched them from the melt at about 70 K/ps, with springs to keep hot anions from pairing. r²SCAN then aged each by keeping whichever of over 100 local disturbances lowered it, and r²SCAN+rVV10 relaxed it to zero stress. Plain r²SCAN then relaxed its atoms once more. Each site is a random Hf atom of a cell. The film only relaxes about the defect, and isn't melted or annealed with it, so an impurity that was there during growth may be bonded otherwise. Our plane-wave PAW DFT code relaxed each charge at fixed volume and spin, first in r²SCAN (500 eV) from distorted starts and from the neighbouring charges' structures, and then in HSE06 (450 eV) from the best of those, at Γ. Spin–orbit coupling and zero-point motion are left out. Charged cells have Kumagai and Oba's correction, and vertical levels that of Gake et al., both in our own code, with the film's dielectric constants from perturbation theory in r²SCAN, at Γ in one to three of its cells.", "known_error": "In our tests, mostly on vacancies, H and main-group guests in oxides and nitrides, a site's thermodynamic level in HSE06 moved by 0.05 eV in VASP at the same structures (root mean square), by 0.2 in a cell four times as large, and by 0.2 with 60% more starts, which moved a mean of six sites by 0.1. Most hardly moved, and a few by 1 eV or more. Those starts moved HSE06's vertical levels by 0.4 eV, and formation energies in both HSE06 and r²SCAN by 0.2, apart from two sites in Si₃N₄. Where we compared them, HSE06's gaps of such cells lay from about 1.5 eV under measured ones (SiO₂ and AlN) to about 1 over (Nb₂O₅), so whether a level near an edge is in a real film's gap isn't settled.", "check_against_measurements": "We found no measured level of an identified defect in an amorphous nitride. In HSE06, eleven vertical levels in amorphous oxides were 0.9 eV from measured absorption, photoemission and detrapping energies (root mean square), which misses our bar of 0.6, though an absorption also has the attraction that these leave out. The error in a change was 1.2 eV, against 2.1 for predicting none. HSE06's thermodynamic levels in two silicate glasses failed against redox potentials in melts: under 80% of pairs were in order, and changes were worse than predicting none. A melt compensates each charge and these cells don't, and the errors follow the defect's charge, by about 1 eV for each unit.", "definitions": "A level is the Fermi level at which two relaxed charges are equal in energy, whatever barrier lies between them. A vertical level keeps the atoms of its first charge, and has no attraction between electron and hole. Each method's edges are its own highest filled and lowest empty levels of the same cell with nothing added. They can be tail states, and they and the film's own traps can lie on the miscoordinated atoms that a fast quench leaves. U is the level at which a charge gains an electron less that at which it loses one. It is given only at sites where every carrier is on or beside the defect, and the spin on the La changes in both steps with no bond between anions made or broken, so its mean needn't be the difference of the mean levels. A carrier counts as spread if under about half of it lies in a sphere of 15 atoms' volume. So small a cell can't hold a shallow, hydrogen-like state. A state with no unpaired electron is spin-restricted. Each method has its own state of each charge, which is the lowest that it found, except that one with a spread carrier has to be 0.7 eV lower to count, and one with a carrier trapped elsewhere 0.5 eV. Charges that weren't tried can be lower, as the film itself can trap further carriers. A bond is any contact within 0.45 Å of the covalent radii's sum that no third atom bridges at over 80°. Formation energies have the Fermi level at the method's own valence edge, and exchange atoms with double hcp La and hcp Hf. They leave out what the glass itself gained, where undoing the defect shows a gain. If the La held all the change, its formal valence would be the charge plus 4. An atom's spin or share is that in its Voronoi cell.", "charges_tried": ["0", "−1"], "site": "6 of 6", "place_angstrom": [5.39, 2.86, 1.69], "bonds_of_the_Hf_that_was_there_in_r2scan": "O at 2.02, N at 2.09, O at 2.11, O at 2.11, O at 2.26, O at 2.26 Å", "the_host_cells_atoms_by_number_of_bonds_in_r2scan": {"Hf": {"5": 5, "6": 11, "7": 4}, "N": {"3": 12, "4": 8}, "O": {"2": 18, "3": 31, "4": 1}, "Si": {"4": 18, "5": 2}}, "structure_before_relaxing_made_from_the_r2scan_host": {"lattice_angstrom": [[11.024, -0.077, -0.093], [-0.079, 11.324, 0.432], [-0.09, 0.417, 10.899]], "positions_angstrom": {"Hf1": [6.09, 1.53, 8.98], "Hf2": [8.43, 10.49, 3.09], "Hf3": [1.58, 3.59, 2.9], "Hf4": [5.06, 10.51, 1.46], "Hf5": [4.3, 9.34, 9.01], "Hf6": [10.62, 0.95, 1.78], "Hf7": [9.83, 2.17, 5.11], "Hf8": [8.04, 10.81, 10.85], "Hf9": [10.64, 4.67, 10.72], "Hf10": [9.04, 4.27, 2.69], "Hf11": [8.97, 3.08, 8.25], "Hf12": [4.2, 6.08, 1.06], "Hf13": [1.22, 7.35, 8.74], "Hf14": [4.66, 0.62, 5.71], "Hf15": [7.58, 7.58, 1.77], "Hf16": [5.88, 6.02, 4.32], "Hf17": [6.83, 9.03, 6.54], "Hf18": [0.62, 0.16, 7.28], "Hf19": [3.32, 4.26, 9.53], "N20": [4.47, 4.18, 0.36], "N21": [9.35, 8.42, 0.52], "N22": [6.38, 4.64, 5.89], "N23": [2.34, 3.89, 4.8], "N24": [6.11, 8.58, 8.34], "N25": [2.77, 8.55, 7.94], "N26": [10.35, 4.59, 8.78], "N27": [3.22, 1.87, 6.71], "N28": [10.28, 10.21, 2.36], "N29": [0.1, 7.03, 10.56], "N30": [4.55, 11.36, 8.29], "N31": [3.53, 11.46, 4.35], "N32": [8.59, 0.63, 0.89], "N33": [2.95, 11.33, 1.57], "N34": [6.99, 7.4, 5.27], "N35": [7.08, 9.57, 1.71], "N36": [0.62, 6.29, 7.1], "N37": [1.99, 0.59, 9.16], "N38": [8.11, 6.02, 3.23], "N39": [8.09, 1.12, 8.86], "O40": [8.86, 3.36, 10.31], "O41": [8.59, 8.53, 3.56], "O42": [5.82, 3.94, 3.45], "O43": [9.76, 11.42, 6.86], "O44": [5.31, 10.02, 5.45], "O45": [4.89, 7.45, 10.23], "O46": [0.99, 9.53, 0.45], "O47": [0.25, 1.16, 10.98], "O48": [2.34, 5.95, 9.48], "O49": [0.98, 5.07, 1.56], "O50": [7.14, -0.26, 6.49], "O51": [7.63, 3.17, 1.69], "O52": [4.08, 6.22, 5.09], "O53": [8.42, 1.95, 6.56], "O54": [4.57, 9.25, 2.95], "O55": [1.57, 3.82, 7.44], "O56": [10.68, 3.61, 3.78], "O57": [8.69, 10.21, 8.87], "O58": [9.91, 6.76, 5.06], "O59": [10.83, 1.75, 8.39], "O60": [9.41, 0.84, 3.57], "O61": [9.27, 7.57, 8.9], "O62": [6.63, 5.94, 8.47], "O63": [1.45, 6.4, 4.51], "O64": [0.75, 8.58, 5.9], "O65": [3.11, 8.83, 5.13], "O66": [4.48, 4.62, 7.97], "O67": [5.93, 1.95, 5.16], "O68": [1.47, 3.31, 10.19], "O69": [11.08, 9.4, 8.26], "O70": [7.42, 7.37, 10.6], "O71": [0.76, 1.85, 5.85], "O72": [6.83, 3.38, 8.17], "O73": [10.47, 2.99, 1.45], "O74": [3.44, 2.48, 2.37], "O75": [6.36, 2.54, 10.73], "O76": [8.83, 8.86, 6.69], "O77": [1.34, 1.47, 2.88], "O78": [6.04, 11.15, 10.55], "O79": [9.16, 5.91, 11.56], "O80": [8.17, 3.26, 4.29], "O81": [3.55, 10.05, 10.79], "O82": [10.08, 3.82, 6.45], "O83": [5.72, 6.71, 2.21], "O84": [4.07, 2.23, 9.29], "O85": [0.35, 7.68, 2.18], "O86": [5.6, 0.86, 1.91], "O87": [3.16, 5.25, 2.84], "O88": [2.58, 7.16, 0.89], "O89": [2.0, 10.73, 6.64], "Si90": [8.4, 0.37, 7.3], "Si91": [9.38, 7.33, 10.55], "Si92": [3.4, 1.16, 8.24], "Si93": [4.08, 9.84, 4.34], "Si94": [0.16, 4.71, 7.44], "Si95": [0.42, 7.02, 5.6], "Si96": [2.19, 9.13, 6.43], "Si97": [6.04, 4.7, 7.55], "Si98": [2.03, 2.91, 6.14], "Si99": [2.28, 10.51, 0.27], "Si100": [2.82, 5.51, 4.44], "Si101": [0.88, 1.87, 9.71], "Si102": [1.08, 6.67, 1.13], "Si103": [9.5, 8.98, 8.13], "Si104": [6.31, 7.25, 9.37], "Si105": [10.78, 8.97, 1.37], "Si106": [2.92, 0.9, 2.57], "Si107": [7.98, 2.14, 0.44], "Si108": [8.48, 7.16, 4.46], "Si109": [6.6, 3.36, 4.82], "La110": [5.39, 2.86, 1.69]}}, "gap_in_hse06_ev": 4.27, "gap_in_r2scan_ev": 3.34, "levels": [{"charges": "0/−1", "above_valence_edge_in_hse06_ev": 1.16, "below_conduction_edge_in_hse06_ev": 3.11, "above_valence_edge_in_r2scan_ev": 0.64, "notes_on_hse06": ["Here a carrier lies mainly on the film's atoms beyond the defect's first neighbours at charge 0, in a trap that the film has anyway or that the defect made."]}], "states_in_hse06": [{"charge": "0", "unpaired_electrons": 1, "carriers": "some trapped elsewhere in the film", "lowest_of_the_charges_tried_at_fermi_levels": "below 1.16 eV", "formation_energy_in_r2scan_ev": 1.24, "bonds_of_the_added_La": "O at 2.31, O at 2.35, N at 2.36, O at 2.39, O at 2.53, O at 2.64 Å", "atoms_with_most_spin": [{"atom": "N34", "spin": 0.72, "from_the_added_atom_angstrom": 5.9, "bonds": "Si at 1.75, Hf at 2.13, Hf at 2.21 Å"}, {"atom": "N22", "spin": 0.14, "from_the_added_atom_angstrom": 4.8, "bonds": "Si at 1.68, Si at 1.70, Hf at 2.22 Å"}], "other_minima": [{"uncorrected_energy_over_this_in_hse06_ev": 0.06, "unpaired_electrons": 1}], "unpaired_electrons_tried_in_either_method": [1], "starts": {"HSE06": 3, "r²SCAN": 9}, "largest_force_ev_per_angstrom": 0.043, "relaxed_positions_of_atoms_that_moved_over_0.15_angstrom": {"Hf2": [7.93, 10.63, 3.07], "Hf3": [1.31, 3.39, 2.87], "Hf4": [5.15, 10.29, 1.48], "Hf6": [10.46, 0.71, 1.81], "Hf15": [7.6, 7.38, 1.52], "Hf16": [5.47, 5.99, 4.27], "N20": [4.33, 4.3, 0.3], "N22": [6.34, 4.78, 5.92], "N28": [9.99, 10.07, 2.36], "N34": [6.9, 7.2, 5.29], "N35": [7.11, 9.35, 1.58], "N38": [8.37, 6.27, 3.08], "O41": [8.07, 8.93, 4.2], "O42": [5.89, 4.13, 3.55], "O49": [1.1, 5.06, 1.68], "O52": [3.89, 6.09, 5.44], "O58": [9.87, 6.99, 5.04], "O60": [9.23, 0.85, 3.56], "O61": [9.53, 7.54, 8.84], "O67": [5.87, 2.09, 5.16], "O70": [7.51, 7.33, 10.4], "O74": [3.08, 2.42, 2.38], "O77": [1.15, 1.19, 2.98], "O86": [6.15, 0.26, 2.23], "O87": [3.54, 5.58, 3.05], "Si106": [2.74, 0.81, 2.6], "Si108": [8.42, 7.31, 4.44], "La110": [5.28, 2.71, 1.77]}}, {"charge": "−1", "unpaired_electrons": 0, "lowest_of_the_charges_tried_at_fermi_levels": "above 1.16 eV", "formation_energy_in_r2scan_ev": 1.88, "correction_included_in_hse06_ev": 0.11, "bonds_of_the_added_La": "O at 2.29, O at 2.31, O at 2.39, N at 2.39, O at 2.56, O at 2.62 Å", "unpaired_electrons_tried_in_either_method": [0], "starts": {"HSE06": 1, "r²SCAN": 7}, "largest_force_ev_per_angstrom": 0.031, "relaxed_positions_of_atoms_that_moved_over_0.15_angstrom": {"Hf2": [7.98, 10.67, 3.06], "Hf4": [5.14, 10.31, 1.51], "Hf6": [10.5, 0.83, 1.8], "Hf15": [7.52, 7.39, 1.53], "N20": [4.34, 4.25, 0.25], "N21": [9.36, 8.35, 0.39], "N28": [9.91, 10.18, 2.11], "N35": [7.09, 9.35, 1.61], "N38": [8.25, 6.3, 3.15], "O41": [8.4, 9.04, 4.1], "O42": [5.98, 4.14, 3.53], "O47": [0.41, 1.16, 11.09], "O49": [0.83, 5.12, 1.68], "O51": [7.81, 3.24, 1.69], "O54": [4.53, 9.12, 3.0], "O58": [9.93, 6.94, 4.98], "O61": [9.41, 7.53, 8.82], "O70": [7.44, 7.3, 10.43], "O74": [3.1, 2.38, 2.37], "O77": [1.17, 1.21, 3.02], "O86": [6.14, 0.29, 2.24], "Si106": [2.74, 0.79, 2.64], "Si108": [8.47, 7.43, 4.46], "La110": [5.3, 2.73, 1.83]}}]}